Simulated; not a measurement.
{"series": "Guests put into the same voids of amorphous Ti₃₅Al₁₅N₅₀, in which only the guest changes", "guest": "Be", "host": "amorphous Ti₃₅Al₁₅N₅₀", "what": "One extra Be atom, put in turn into each cell's roomiest void and the roomiest that lies 4.5 Å or more from that, and the lowest way that was found out of the place in which it comes to rest. That can be the site of a host atom, which it has pushed away. These are single hops, often uphill or with neighbours moving too, and not a path across the film.", "method": "Plane-wave PAW DFT in our DFT code, in neutral cells at the host's own lattice, with a Gaussian smearing of 0.1 eV and no vibrational terms. r²SCAN relaxed the atoms to about 0.025 eV/Å, and ran climbing-image elastic bands to 0.06, at the one k-point (¼, ¼, ¼) and without the program's default test that a top has only one unstable direction. Its energies are single points with a search for lower electronic states, on a shifted 2×2×2 mesh, with a smooth cutoff centred on 510 eV, and are extrapolated to no smearing. PBEsol and RPBE have the same structures, scaled to the host's volume in that functional, with no relaxation or search of their own, so a very low barrier can come out negative. They start from r²SCAN's state, or for a foreign guest from V to Ni afresh, with a moment on it.", "search": "The learned potential PET-MAD-S 1.6 let the guest fall, up to six times, to any lower state that it found within 2 Å or behind a barrier under 0.3 eV. It then pulled it in up to 16 directions until it rested in a well 2 Å or more away, and relaxed up to six of those paths. r²SCAN ran up to four of the lowest. From r²SCAN's start, another learned potential then made bands to up to 32 points around the guest, and r²SCAN ran up to three of the lowest. Where r²SCAN met a lower start, both searches proposed again from there, for up to six rounds in all. r²SCAN's lowest band from the last start that moves the guest 1.8 Å or more is given, with any that ends in a well preferred.", "definitions": "The solution energy is the cell's with the guest, less the host's and that of an atom of the guest's element. Where the host relaxed to a lower state once the guest was taken out, that state is the reference (host_settled_by_eV). The barrier is the path's top over its start, and the top over the element is the sum of those two. Any settling of the glass along the path counts in its top and end. An element's reference is its crystal, relaxed in each functional: hexagonal close-packed Be. A rate is (kT/h) exp(−barrier/kT), with that prefactor assumed, for a guest that is already at the start. It ignores the hop back, and so is no rate of diffusion. Neighbours lie within 0.45 Å of the sum of the two covalent radii. Charges and volumes are Bader's, and are null where the program warned of unstable basins at or beside the guest, and for Be, whose charges proved erratic. Moments are Hirshfeld's, and in a host that is otherwise no magnet a small one on the cell alone may be an artefact. atoms_near lists those within 3.6 Å of the guest, by their x, y and z from it in Å. band is at the one k-point, and gives each image's distance of the guest from its start in Å, and its energy in eV. Of the other bands, an unfinished one was usually stopped as too high, so its top is no saddle, and one to no well ends under 0.05 eV below its top. band's_warnings are the program's own codes. estimated_change_at_a_relaxed_volume_eV comes from the pressures and the bulk modulus, and isn't included in any value.", "lab_check": "This missed its check. It rests on three loose measurements of Cu's activation energy, with a mark of 25% on average. The last probably includes the energy of solution, and our mean top over the element is 58% under it. We found no value that we could use for amorphous Ta–N, Ta–Si–N, Ti–Si–N, W–N or a carbide. In 32 scored cases in metallic glasses the same barrier was on average 53% off, and too low in all. So these single hops' barriers and rates shouldn't be taken for those of long-range diffusion. No solution energy was checked.", "known_errors": "Sites differ, so in nitrides and carbides a case's mean solution energy has a standard error of about 0.24 eV (34% of its typical size), and its mean barrier one of 0.23 eV (18%). In other hosts those are 0.16 eV (26%) and 0.18 eV (16%). A missed path leaves a barrier too high, and a missed site leaves a solution energy too high and usually its barrier too low. A settling of the glass that no run exposed counts as binding, and leaves a solution energy too low. The later rounds of the search lowered the first round's top by over 0.1 eV in 161 of 791 voids. In 5% of hops the motion across the top is chiefly the host's, so the barrier of the guest's own step may differ. In 15 cases, a search twice as hard from another seed moved 90 solution energies by a mean of 0.24 eV (31% of their mean size): 22 down and 14 up by over 0.1 eV, and at worst by 2.0. It moved 88 barriers by a mean of 0.29 eV (22% of their mean size): 22 down and 24 up by over 0.1 eV, and at worst by 2.5. It moved those 15 cases' mean barriers by a mean of 0.16 eV (12% of their mean size). Going from the one k-point to the mesh moved 1309 barriers of voids and vacancies by a mean of 0.05 eV (5% of their mean size), and a 3×3×3 mesh then moved 16 voids' barriers by a mean of 0.02 eV (1% of their mean size). VASP's r²SCAN, on the same structures, differed from 23 barriers by a mean of 0.005 eV (0.5% of their mean size). The test of a top's order left 13 voids' barriers unchanged, 12 of them in metallic glasses. Three more, in trial cells of nitrides, gave no comparison, as the repeat found a lower start. No larger cell was tried.", "the_host": {"cells": "3 periodic cells with no surface, chosen from four or five for a low energy and no strong Bragg peak, though so small a cell can be partly ordered or demixed. Learned potentials quenched them from the melt (NEP89, under 1 GPa, at about 400 K/ps; PET-MAD-S 1.6 at about 200 K/ps), with springs to keep hot anions from pairing. The learned PET-MAD-S 1.6 annealed each briefly and kept whichever of 430 or more local disturbances, swaps of unlike atoms among them, lowered it, and r²SCAN relaxed it to about zero stress. Such a glass can still settle further, and a deposited film can be more porous, less pure or crystalline.", "atoms_in_a_cell": {"Al": 18, "N": 60, "Ti": 42}, "in_r²SCAN_without_spin": {"density_g_cm3": 4.16, "one_cell's_rough_bulk_modulus_GPa": 170, "states_at_the_Fermi_level_per_eV_and_atom": 0.29, "mean_Bader_charges_e": {"Al": 2.34, "N": -1.94, "Ti": 1.77}}}, "over_the_voids": {"solution_energy_eV": {"count": 6, "mean": {"r²SCAN": 0.02, "PBEsol": -0.24, "RPBE": 0.08}, "r²SCAN's_range": [-0.73, 0.75], "r²SCAN's_standard_error": 0.23, "methods'_agreement_beyond_0.05_eV": {"on_each_member's_sign": {"agree": 3, "disagree": 1, "too_close_to_tell": 2}, "on_each_pair's_order": {"agree": 15, "disagree": 0}}}, "barrier_eV": {"count": 6, "mean": {"r²SCAN": 0.83, "PBEsol": 0.78, "RPBE": 0.78}, "r²SCAN's_range": [0.51, 1.53], "r²SCAN's_standard_error": 0.16, "methods'_agreement_beyond_0.05_eV": {"on_each_member's_sign": {"agree": 6, "disagree": 0}, "on_each_pair's_order": {"agree": 12, "disagree": 2, "too_close_to_tell": 1}}}, "top_over_the_element_eV": {"count": 6, "mean": {"r²SCAN": 0.85, "PBEsol": 0.54, "RPBE": 0.86}, "r²SCAN's_range": [0.16, 1.27], "r²SCAN's_standard_error": 0.19, "methods'_agreement_beyond_0.05_eV": {"on_each_member's_sign": {"agree": 5, "disagree": 1}, "on_each_pair's_order": {"agree": 13, "disagree": 0, "too_close_to_tell": 2}}}}, "voids": [{"cell": 1, "doubts": ["Some of these results are doubtful; see the notes after them."], "solution_energy_eV": {"r²SCAN": -0.08, "PBEsol": -0.32, "RPBE": 0.01}, "barrier_eV": {"r²SCAN": 0.53, "PBEsol": 0.61, "RPBE": 0.54}, "top_over_the_element_eV": {"r²SCAN": 0.44, "PBEsol": 0.29, "RPBE": 0.55}, "end_over_start_eV": {"r²SCAN": -0.23, "PBEsol": -0.08, "RPBE": -0.2}, "log10_of_the_hop's_rate_per_s": {"100 °C": {"r²SCAN": 5.8, "PBEsol": 4.7, "RPBE": 5.6, "spread": 1.1}, "400 °C": {"r²SCAN": 9.2, "PBEsol": 8.6, "RPBE": 9.1, "spread": 0.6}}, "host_settled_by_eV": {"r²SCAN": 0.48}, "in_r²SCAN": {"start's_distance_from_the_void_Å": 0.9, "at_the_start": {"neighbours": {"N": {"count": 3, "shortest_Å": 1.63, "mean_Å": 1.73}, "Ti": {"count": 5, "shortest_Å": 2.44, "mean_Å": 2.79}}, "charge_e": null, "moment_μB": 0.0, "cell's_moment_μB": 0.7, "atoms_near": "N 0.10 0.45 -1.56; N -1.25 -0.94 0.71; N 0.91 0.85 1.35; Ti -0.40 -0.34 2.38; Al -1.48 1.46 -1.81; Ti 1.79 1.27 -1.77; Ti -2.59 0.95 0.68; Ti -1.88 -1.71 -1.41; Ti -0.34 2.38 1.67; N -1.63 2.46 -0.11; N -2.68 0.08 -1.40; Ti 2.71 -0.19 1.41; N 3.09 0.85 -0.35; N 2.73 -1.88 0.34; N -0.04 -3.11 -1.24; N -1.81 1.20 2.55; Ti 2.25 2.38 0.71"}, "host_atoms_displaced_over_1_Å_at_the_start": {"Al": 1, "N": 1, "Ti": 1}, "rise_in_the_cell's_pressure_on_insertion_GPa": 0.12, "estimated_change_at_a_relaxed_volume_eV": {"solution_energy": 0.01, "barrier": -0.04}, "at_the_top": {"neighbours": {"N": {"count": 3, "shortest_Å": 1.67, "mean_Å": 1.82}, "Ti": {"count": 3, "shortest_Å": 2.38, "mean_Å": 2.59}}, "charge_e": null, "moment_μB": 0.0, "atoms_near": "N 1.00 1.32 0.24; N 0.57 -1.22 1.03; N -1.33 0.88 -1.35; Ti 0.18 1.93 -1.38; N 0.51 -1.48 -1.86; Ti -0.02 -2.59 -0.30; Ti 0.92 0.36 2.59; N -0.75 1.53 2.30; Ti 2.15 -0.44 -2.32; Ti 2.63 -1.42 1.14; Ti 0.45 2.94 1.30; Ti 2.94 1.36 0.36; N -1.92 -2.61 -0.43; N 3.37 -0.36 -0.50; Al -1.08 -1.42 -2.94; Al 0.31 -2.40 2.55; Ti -2.23 0.23 2.76"}, "moving_most_across_the_top": "the guest", "at_the_end": {"neighbours": {"N": {"count": 3, "shortest_Å": 1.62, "mean_Å": 1.68}, "Ti": {"count": 6, "shortest_Å": 2.44, "mean_Å": 2.69}}, "charge_e": null, "moment_μB": 0.0, "cell's_moment_μB": 0.5}, "jump_Å": 2.77, "neighbours_left_behind": 7, "other_atoms_that_moved_over_1_Å": ["Ti 1.6", "Al 1.1"], "band": [[0.0, 0.0], [0.0, 0.12], [0.8, 0.49], [1.1, 0.45], [1.2, 0.21], [2.0, 0.56], [2.8, -0.16]], "other_bands'_tops_eV": ["0.84 (unfinished)", "0.84 (unfinished)", "1.33 (unfinished)", "1.40 (unfinished)", "1.54 (unfinished)"], "moved_with_spin": false, "rise_in_the_cell's_pressure_from_start_to_top_GPa": -0.35}, "notes_on_the_results": {"doubts": ["The host settled by 0.5 eV around this guest, so its cell is no longer quite the one that other guests met."]}}, {"cell": 1, "doubts": ["Some of these results are doubtful; see the notes after them."], "solution_energy_eV": {"r²SCAN": -0.47, "PBEsol": -0.76, "RPBE": -0.39}, "barrier_eV": {"r²SCAN": 0.63, "PBEsol": 0.39, "RPBE": 0.62}, "top_over_the_element_eV": {"r²SCAN": 0.16, "PBEsol": -0.38, "RPBE": 0.24}, "end_over_start_eV": {"r²SCAN": 0.44, "PBEsol": 0.38, "RPBE": 0.29}, "log10_of_the_hop's_rate_per_s": {"100 °C": {"r²SCAN": 4.3, "PBEsol": 7.7, "RPBE": 4.5, "spread": 3.4}, "400 °C": {"r²SCAN": 8.4, "PBEsol": 10.2, "RPBE": 8.5, "spread": 1.8}}, "in_r²SCAN": {"start's_distance_from_the_void_Å": 0.2, "at_the_start": {"neighbours": {"Al": {"count": 2, "shortest_Å": 2.52, "mean_Å": 2.56}, "N": {"count": 3, "shortest_Å": 1.65, "mean_Å": 1.75}, "Ti": {"count": 1, "shortest_Å": 2.7, "mean_Å": 2.7}}, "charge_e": null, "moment_μB": 0.0, "cell's_moment_μB": 0.9, "atoms_near": "N -0.56 1.01 -1.18; N 1.12 0.44 1.19; N -1.29 -1.38 -0.28; Al -2.25 0.15 -1.12; Al -1.16 -1.66 1.64; Ti 2.62 -0.04 -0.66; Al -0.57 2.70 -0.38; Al 0.39 0.83 -2.77; Al 0.80 2.08 2.05; N -0.98 2.48 1.60; N 2.68 -1.68 0.45; Ti -0.49 -2.76 -1.71; N -1.36 -0.45 2.97; N 0.45 -2.35 2.28; Ti 0.84 -0.56 3.16; N 2.26 0.80 -2.43; N -3.47 0.52 0.23"}, "host_atoms_displaced_over_1_Å_at_the_start": {}, "rise_in_the_cell's_pressure_on_insertion_GPa": -0.15, "estimated_change_at_a_relaxed_volume_eV": {"solution_energy": 0.0, "barrier": -0.01}, "at_the_top": {"neighbours": {"Al": {"count": 2, "shortest_Å": 2.31, "mean_Å": 2.32}, "N": {"count": 3, "shortest_Å": 1.62, "mean_Å": 1.67}, "Ti": {"count": 1, "shortest_Å": 2.61, "mean_Å": 2.61}}, "charge_e": null, "moment_μB": 0.0, "cell's_moment_μB": 1.0, "atoms_near": "N 1.41 -0.38 0.68; N -0.14 0.03 -1.65; N -0.62 1.41 0.80; Al 1.16 1.25 1.56; Al -0.35 1.95 -1.19; Ti 2.18 -0.83 -1.18; N -1.19 -1.38 1.96; Al -1.90 -0.86 -1.85; Al -1.23 0.44 2.56; Al -0.84 -2.68 0.70; N -1.21 -2.51 -1.20; Ti 1.05 -1.53 2.45; N -3.14 -0.44 -0.55; Ti -2.86 1.50 0.17; N 0.63 0.54 3.21; N -2.19 2.12 -1.63; Al 0.57 -0.01 -3.45; N 1.18 2.64 -2.11"}, "moving_most_across_the_top": "Ti, 5.3 Å from the guest", "at_the_end": {"neighbours": {"Al": {"count": 2, "shortest_Å": 2.32, "mean_Å": 2.33}, "N": {"count": 4, "shortest_Å": 1.66, "mean_Å": 1.75}, "Ti": {"count": 1, "shortest_Å": 2.38, "mean_Å": 2.38}}, "charge_e": null, "moment_μB": 0.0, "cell's_moment_μB": 0.7}, "jump_Å": 2.62, "neighbours_left_behind": 6, "other_atoms_that_moved_over_1_Å": [], "band": [[0.0, 0.0], [0.5, 0.15], [1.1, 0.43], [1.3, 0.65], [1.3, 0.48], [1.8, 0.47], [1.9, 0.21], [2.2, 0.37], [2.6, 0.49]], "band's_warnings": ["neb_end_point"], "other_bands'_tops_eV": ["1.32", "1.33", "1.70 (unfinished)", "1.77 (unfinished)"], "moved_with_spin": false, "rise_in_the_cell's_pressure_from_start_to_top_GPa": -1.1}, "notes_on_the_results": {"doubts": ["The motion across the top is chiefly that of other atoms, so the barrier of the hopping atom's own step may differ."]}}, {"cell": 2, "solution_energy_eV": {"r²SCAN": 0.75, "PBEsol": 0.76, "RPBE": 0.78}, "barrier_eV": {"r²SCAN": 0.51, "PBEsol": 0.31, "RPBE": 0.47}, "top_over_the_element_eV": {"r²SCAN": 1.27, "PBEsol": 1.07, "RPBE": 1.25}, "end_over_start_eV": {"r²SCAN": -0.53, "PBEsol": -0.86, "RPBE": -0.63}, "log10_of_the_hop's_rate_per_s": {"100 °C": {"r²SCAN": 5.9, "PBEsol": 8.6, "RPBE": 6.5, "spread": 2.7}, "400 °C": {"r²SCAN": 9.3, "PBEsol": 10.8, "RPBE": 9.6, "spread": 1.5}}, "in_r²SCAN": {"start's_distance_from_the_void_Å": 0.7, "at_the_start": {"neighbours": {"Al": {"count": 1, "shortest_Å": 2.39, "mean_Å": 2.39}, "N": {"count": 3, "shortest_Å": 1.64, "mean_Å": 1.69}, "Ti": {"count": 4, "shortest_Å": 2.51, "mean_Å": 2.67}}, "charge_e": null, "moment_μB": 0.0, "cell's_moment_μB": 0.7, "atoms_near": "N -0.52 1.51 0.36; N 1.31 -0.49 0.99; N -1.38 -0.72 -0.72; Al 0.11 -1.95 1.38; Ti 1.21 1.59 1.52; Ti -2.37 0.53 0.76; Al 0.40 2.44 -0.95; Al -1.79 0.77 -1.85; Ti -0.52 -2.12 -1.76; Ti 2.80 -0.09 -0.36; N -1.47 -1.26 2.17; N 0.05 -3.02 -0.15; N 2.19 2.11 -0.18; N -0.35 1.76 -2.52; N 2.67 0.41 -2.29"}, "host_atoms_displaced_over_1_Å_at_the_start": {}, "rise_in_the_cell's_pressure_on_insertion_GPa": 0.53, "estimated_change_at_a_relaxed_volume_eV": {"solution_energy": -0.01, "barrier": 0.0}, "at_the_top": {"neighbours": {"Al": {"count": 1, "shortest_Å": 2.18, "mean_Å": 2.18}, "N": {"count": 2, "shortest_Å": 1.62, "mean_Å": 1.63}, "Ti": {"count": 5, "shortest_Å": 2.26, "mean_Å": 2.64}}, "charge_e": null, "moment_μB": 0.0, "cell's_moment_μB": 1.1, "atoms_near": "N 0.65 0.38 1.44; N -0.48 -1.56 0.06; Al -0.73 -0.93 1.84; Ti 2.06 0.91 -0.12; Ti 1.12 -0.58 -2.15; Ti -1.66 -1.32 -1.53; N -1.47 2.28 0.63; N 2.52 -1.17 -0.56; Ti 1.09 -2.62 -0.30; N -2.84 -0.06 -0.69; Ti 0.27 2.41 1.76; N 1.84 1.35 -2.08; N -0.70 -0.45 -2.99; N 1.30 2.98 0.12; Al -0.51 3.23 -0.64; N -2.38 -0.37 2.45; Al -2.65 1.64 -1.53; Ti 2.33 0.62 2.63"}, "moving_most_across_the_top": "the guest", "at_the_end": {"neighbours": {"Al": {"count": 1, "shortest_Å": 2.58, "mean_Å": 2.58}, "N": {"count": 3, "shortest_Å": 1.63, "mean_Å": 1.66}, "Ti": {"count": 4, "shortest_Å": 2.37, "mean_Å": 2.47}}, "charge_e": null, "moment_μB": 0.0, "cell's_moment_μB": 1.4}, "jump_Å": 3.46, "neighbours_left_behind": 6, "other_atoms_that_moved_over_1_Å": [], "band": [[0.0, 0.0], [0.0, 0.16], [0.2, 0.34], [0.5, 0.22], [0.8, 0.34], [1.3, 0.58], [1.8, 0.46], [2.3, 0.22], [2.6, -0.02], [3.0, 0.0], [3.5, -0.47]], "other_bands'_tops_eV": ["0.72", "0.73", "0.73 (unfinished)", "1.16 (unfinished)", "1.31 (unfinished)"], "moved_with_spin": false, "rise_in_the_cell's_pressure_from_start_to_top_GPa": 0.13}}, {"cell": 2, "solution_energy_eV": {"r²SCAN": 0.4, "PBEsol": 0.0, "RPBE": 0.37}, "barrier_eV": {"r²SCAN": 0.87, "PBEsol": 1.08, "RPBE": 0.76}, "top_over_the_element_eV": {"r²SCAN": 1.27, "PBEsol": 1.08, "RPBE": 1.14}, "end_over_start_eV": {"r²SCAN": 0.49, "PBEsol": 0.64, "RPBE": 0.36}, "log10_of_the_hop's_rate_per_s": {"100 °C": {"r²SCAN": 1.1, "PBEsol": -1.7, "RPBE": 2.6, "spread": 4.3}, "400 °C": {"r²SCAN": 6.6, "PBEsol": 5.1, "RPBE": 7.4, "spread": 2.3}}, "in_r²SCAN": {"start's_distance_from_the_void_Å": 1.6, "at_the_start": {"neighbours": {"Al": {"count": 1, "shortest_Å": 2.43, "mean_Å": 2.43}, "N": {"count": 3, "shortest_Å": 1.63, "mean_Å": 1.68}, "Ti": {"count": 3, "shortest_Å": 2.43, "mean_Å": 2.6}}, "charge_e": null, "moment_μB": 0.0, "cell's_moment_μB": 0.7, "atoms_near": "N 0.19 1.27 -1.00; N 0.55 -1.43 -0.73; N -1.54 -0.34 0.67; N 1.98 0.63 0.92; Al 2.16 -1.09 0.21; Ti 0.43 -0.25 -2.38; Ti -1.21 -2.28 -0.04; Al -1.93 1.42 1.12; Ti 1.09 2.57 0.21; Al -2.63 -0.10 -1.14; N -0.54 1.92 2.25; Al 1.20 1.19 2.51; N -1.57 -0.13 -2.65; Al -1.91 -1.17 2.34; N -2.60 1.88 -0.56; Ti -1.13 2.60 -1.94; Ti 1.63 2.14 -2.34; N 2.12 -2.42 1.56"}, "host_atoms_displaced_over_1_Å_at_the_start": {}, "rise_in_the_cell's_pressure_on_insertion_GPa": 0.04, "estimated_change_at_a_relaxed_volume_eV": {"solution_energy": 0.0, "barrier": -0.04}, "at_the_top": {"neighbours": {"Al": {"count": 1, "shortest_Å": 2.14, "mean_Å": 2.14}, "N": {"count": 4, "shortest_Å": 1.63, "mean_Å": 1.79}, "Ti": {"count": 3, "shortest_Å": 2.28, "mean_Å": 2.39}}, "charge_e": null, "moment_μB": 0.0, "cell's_moment_μB": 0.3, "atoms_near": "N -1.35 0.90 -0.21; N 0.75 0.20 1.48; N -0.68 -1.69 -0.03; N 0.89 -0.06 -1.84; Al 0.81 -1.66 1.07; Ti -1.37 -0.71 -1.68; Ti 0.08 1.77 -1.69; Ti -0.27 2.26 0.92; Al -2.64 0.77 1.22; N 2.34 -2.03 0.14; Al -0.13 0.69 3.09; Al 2.18 1.44 1.81; N 1.80 2.87 0.36; N -0.76 3.28 -0.78; Ti -2.34 -2.53 0.41; N -1.31 1.27 -2.99; Ti 2.08 -1.82 -2.25"}, "moving_most_across_the_top": "the guest", "at_the_end": {"neighbours": {"Al": {"count": 1, "shortest_Å": 2.3, "mean_Å": 2.3}, "N": {"count": 3, "shortest_Å": 1.66, "mean_Å": 1.68}, "Ti": {"count": 3, "shortest_Å": 2.27, "mean_Å": 2.3}}, "charge_e": null, "moment_μB": 0.0, "cell's_moment_μB": 0.7}, "jump_Å": 2.16, "neighbours_left_behind": 3, "other_atoms_that_moved_over_1_Å": ["Al 1.0"], "band": [[0.0, 0.0], [0.1, 0.16], [0.4, 0.24], [0.8, 0.35], [1.1, 0.52], [1.7, 0.87], [2.1, 0.63], [2.2, 0.51]], "other_bands'_tops_eV": ["0.87", "0.87", "1.23", "1.18 (unfinished)", "1.18 (unfinished)"], "moved_with_spin": false, "rise_in_the_cell's_pressure_from_start_to_top_GPa": 1.28}}, {"cell": 3, "solution_energy_eV": {"r²SCAN": 0.24, "PBEsol": -0.21, "RPBE": 0.31}, "barrier_eV": {"r²SCAN": 0.93, "PBEsol": 0.86, "RPBE": 0.79}, "top_over_the_element_eV": {"r²SCAN": 1.16, "PBEsol": 0.65, "RPBE": 1.1}, "end_over_start_eV": {"r²SCAN": 0.7, "PBEsol": 0.74, "RPBE": 0.57}, "log10_of_the_hop's_rate_per_s": {"100 °C": {"r²SCAN": 0.4, "PBEsol": 1.3, "RPBE": 2.2, "spread": 1.8}, "400 °C": {"r²SCAN": 6.2, "PBEsol": 6.7, "RPBE": 7.2, "spread": 1.0}}, "host_settled_by_eV": {"r²SCAN": 0.07}, "in_r²SCAN": {"start's_distance_from_the_void_Å": 2.2, "at_the_start": {"neighbours": {"N": {"count": 3, "shortest_Å": 1.68, "mean_Å": 1.72}, "Ti": {"count": 4, "shortest_Å": 2.34, "mean_Å": 2.64}}, "charge_e": null, "moment_μB": 0.0, "cell's_moment_μB": 0.1, "atoms_near": "N 0.62 1.48 -0.51; N -0.78 0.31 1.48; N -1.01 -1.36 -0.56; Ti -2.31 0.40 -0.08; Ti 0.04 2.30 1.22; Ti 0.70 -0.12 2.57; N 2.18 -0.98 1.58; Ti 0.31 -2.67 -1.23; N -2.09 0.76 -2.03; N -1.95 2.40 0.53; N 1.93 -1.60 -2.02; Ti -1.32 2.54 -1.49; Al -2.32 -2.20 0.58; Ti 2.94 0.93 1.11; Al 1.43 2.22 -1.97; Ti 2.87 -1.72 -0.08; N 1.69 1.66 2.52; Ti -2.02 -1.26 -2.58"}, "host_atoms_displaced_over_1_Å_at_the_start": {"Ti": 1}, "rise_in_the_cell's_pressure_on_insertion_GPa": -0.38, "estimated_change_at_a_relaxed_volume_eV": {"solution_energy": 0.01, "barrier": -0.01}, "at_the_top": {"neighbours": {"Al": {"count": 1, "shortest_Å": 2.37, "mean_Å": 2.37}, "N": {"count": 3, "shortest_Å": 1.72, "mean_Å": 1.8}, "Ti": {"count": 4, "shortest_Å": 2.52, "mean_Å": 2.72}}, "charge_e": null, "moment_μB": 0.0, "cell's_moment_μB": 1.6, "atoms_near": "N -0.34 0.00 -1.69; N 0.15 1.69 0.39; N -1.19 -1.22 0.90; Al -2.03 -0.53 -1.09; Ti -1.04 1.93 -1.23; Ti 1.73 1.41 1.34; N -2.53 0.95 0.03; Al 0.07 -1.59 2.31; Ti 1.21 -1.08 -2.34; N 1.29 -0.12 2.58; Ti 2.45 -1.23 0.97; Al -2.59 -0.16 1.60; N 2.47 -1.74 -0.93; Ti -1.68 2.36 1.33; N 1.17 -2.79 1.40; N -1.63 0.96 2.78; N 3.28 0.64 0.39; Al -1.94 -2.90 0.40; N -2.28 -2.25 -1.54"}, "moving_most_across_the_top": "Al, 2.4 Å from the guest", "at_the_end": {"neighbours": {"Al": {"count": 2, "shortest_Å": 2.44, "mean_Å": 2.48}, "N": {"count": 4, "shortest_Å": 1.73, "mean_Å": 1.82}, "Ti": {"count": 3, "shortest_Å": 2.4, "mean_Å": 2.75}}, "charge_e": null, "moment_μB": 0.0, "cell's_moment_μB": 1.4}, "jump_Å": 2.63, "neighbours_left_behind": 3, "other_atoms_that_moved_over_1_Å": ["Al 1.4"], "band": [[0.0, 0.0], [0.2, 0.28], [0.6, 0.44], [1.1, 0.39], [1.5, 0.45], [1.9, 0.76], [2.3, 0.91], [2.4, 0.76], [2.6, 0.67]], "other_bands'_tops_eV": ["0.91", "1.30 (unfinished)", "1.56 (unfinished)", "1.40 (unfinished)"], "moved_with_spin": false, "rise_in_the_cell's_pressure_from_start_to_top_GPa": 0.36}}, {"cell": 3, "solution_energy_eV": {"r²SCAN": -0.73, "PBEsol": -0.91, "RPBE": -0.59}, "barrier_eV": {"r²SCAN": 1.53, "PBEsol": 1.43, "RPBE": 1.47}, "top_over_the_element_eV": {"r²SCAN": 0.8, "PBEsol": 0.53, "RPBE": 0.88}, "end_over_start_eV": {"r²SCAN": 1.4, "PBEsol": 1.47, "RPBE": 1.32}, "log10_of_the_hop's_rate_per_s": {"100 °C": {"r²SCAN": -7.8, "PBEsol": -6.5, "RPBE": -7.0, "spread": 1.3}, "400 °C": {"r²SCAN": 1.7, "PBEsol": 2.4, "RPBE": 2.1, "spread": 0.7}}, "in_r²SCAN": {"start's_distance_from_the_void_Å": 2.4, "at_the_start": {"neighbours": {"N": {"count": 3, "shortest_Å": 1.6, "mean_Å": 1.66}, "Ti": {"count": 4, "shortest_Å": 2.35, "mean_Å": 2.61}}, "charge_e": null, "moment_μB": 0.0, "cell's_moment_μB": 1.3, "atoms_near": "N -0.20 0.19 1.57; N -0.46 1.18 -1.12; N -0.23 -1.55 -0.67; Ti -1.67 -0.49 -1.59; Ti 1.14 -2.23 0.53; Ti -2.15 0.00 1.67; Ti 1.04 2.50 -0.74; N 2.71 -1.03 0.50; Al 0.62 1.60 2.39; Al -2.00 2.24 -0.47; N 2.52 1.04 -1.42; N 1.96 2.13 1.18; Ti 0.14 1.30 -3.03; N -2.93 -1.46 0.69; Al 0.05 -0.82 3.29; Ti -1.61 -3.00 0.06; Ti 3.29 0.88 0.51; N 1.23 -2.08 2.54; N -0.87 -0.55 -3.44"}, "host_atoms_displaced_over_1_Å_at_the_start": {}, "rise_in_the_cell's_pressure_on_insertion_GPa": 0.1, "estimated_change_at_a_relaxed_volume_eV": {"solution_energy": 0.0, "barrier": 0.0}, "at_the_top": {"neighbours": {"N": {"count": 3, "shortest_Å": 1.68, "mean_Å": 1.75}, "Ti": {"count": 4, "shortest_Å": 2.39, "mean_Å": 2.62}}, "charge_e": null, "moment_μB": 0.0, "cell's_moment_μB": 0.3, "atoms_near": "N 0.81 1.37 -0.54; N 0.91 -0.50 1.35; N -1.49 -1.08 -0.19; Ti -0.81 -1.55 1.63; Ti 1.56 0.00 -2.02; Ti 1.64 1.41 1.41; N -2.13 1.78 -0.44; Ti 2.45 -1.59 0.54; Ti -0.65 2.95 0.08; N -1.77 0.35 2.42; Ti -2.98 0.04 -0.72; N 2.24 -1.82 -1.49; N 0.17 0.40 -3.26; N 0.25 2.58 2.02; Ti -1.48 1.84 -2.33; Al 0.87 -3.02 -1.15; Al 2.30 2.40 -0.99"}, "moving_most_across_the_top": "Ti, 2.4 Å from the guest", "at_the_end": {"neighbours": {"N": {"count": 2, "shortest_Å": 1.58, "mean_Å": 1.59}, "Ti": {"count": 4, "shortest_Å": 2.31, "mean_Å": 2.47}}, "charge_e": null, "moment_μB": 0.0, "cell's_moment_μB": 0.4}, "jump_Å": 2.29, "neighbours_left_behind": 6, "other_atoms_that_moved_over_1_Å": ["Ti 1.0"], "band": [[0.0, 0.0], [0.5, 0.49], [1.0, 1.27], [1.5, 1.45], [1.7, 1.48], [1.9, 1.62], [2.0, 1.46], [2.3, 1.45]], "other_bands'_tops_eV": ["1.93 (unfinished)", "2.00 (unfinished)", "2.03 (unfinished)", "2.18 (unfinished)", "2.30 (unfinished)"], "moved_with_spin": false, "rise_in_the_cell's_pressure_from_start_to_top_GPa": 0.03}}], "run_times": ["a search for paths on the learned potential PET-MAD-S 1.6 (121 atoms): 2,565 s on 16 vCPUs (AMD EPYC).", "r²SCAN relaxations and elastic bands in our DFT code, for a guest in a void, 18 runs (121 atoms): 38 to 148 s each on one H100.", "searches for saddles and their ends with a learned potential, and not DFT, 9 runs (121 atoms): 44 to 104 s each on one shared H100.", "a search for paths on the learned potential PET-MAD-S 1.6, 3 runs (121 atoms): 1,750 to 2,693 s each on 4 vCPUs (AMD EPYC).", "searches for lower electronic states, and single points in r²SCAN, PBEsol and RPBE, in our DFT code, 9 runs (120 to 121 atoms): 42 to 211 s each on one H100.", "r²SCAN relaxation of an element's crystal in our DFT code (2 atoms): 7 s on 8 vCPUs (AMD EPYC).", "PBEsol relaxation of an element's crystal in our DFT code (2 atoms): 6 s on 8 vCPUs (AMD EPYC).", "RPBE relaxation of an element's crystal in our DFT code (2 atoms): 6 s on 8 vCPUs (AMD EPYC).", "searches for lower electronic states, and single points in r²SCAN, PBEsol and RPBE, in our DFT code, 2 runs (120 atoms): 34 to 71 s each on one H200."]}